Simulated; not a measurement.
{"formula": "Ti5Zn6In", "space_group": "Immm", "property": "plasma frequency and Fermi velocity", "method": {"name": "r²SCAN", "program": "The DFT code and BoltzTraP2 26.3.1", "known_error": "In our tests on 28 metals, its plasma frequencies missed the measured ones by 13% in the median and were mostly too high, most of all in the magnets Fe and FeSn, at 1.7 and 2.6 times the measured."}, "notes": ["BoltzTraP2 interpolated the bands from 675 irreducible k-points. The sums over the Fermi surface are at 300 K, without spin–orbit coupling. The plasma frequency is Drude's, unscreened. All electrons are taken to have one mean free path λ, which isn't calculated. Correlations that make electrons heavier are left out.", "These are the figures of the magnetic order that is given, and can change much with that order.", "The remaining notes are on the crystal's structure and ground state.", "r²SCAN can give a metal moments that are too large, or that the real one lacks, and can choose the wrong order."], "values": {"plasma_frequency_eV": 2.61, "rms_fermi_velocity_1e5_m_per_s": 3.22, "resistivity_times_mean_free_path_1e-16_ohm_m2": 25.7, "lowest_plasma_frequency_eV": 1.56, "highest_plasma_frequency_eV": 3.86, "resistivity_times_mean_free_path_along_best_axis_1e-16_ohm_m2": 12.5, "resistivity_times_mean_free_path_along_worst_axis_1e-16_ohm_m2": 66.9}, "structure": {"cell": {"a": 4.019, "b": 7.752, "c": 12.197}, "sites": [["Ti", "2a", 0, 0, 0], ["Ti", "4i", 0, 0, 0.328], ["Ti", "4j", 0.5, 0, 0.1637], ["Zn", "4h", 0, 0.2543, 0.5], ["Zn", "8l", 0, 0.2481, 0.1704], ["In", "2d", 0.5, 0, 0.5]], "relaxed_in": "r²SCAN", "starting_structure": "a calculated one from the Alexandria database"}, "ground_state": {"method": "r²SCAN", "program": "dft", "energy_above_hull_meV_per_atom": 77, "magnetic_order": "antiferromagnetic"}, "notes_on_the_results": {"notes": ["The plasma frequency is 3.86 eV along a, 1.74 along b and 1.56 along c, with a root mean square of 2.61. On their own k-mesh, these sums have 0.40 states per eV and atom at the Fermi level.", "The resistivity times λ is 12.5 × 10⁻¹⁶ Ω m² along a, 45.6 along b and 66.9 along c, with a harmonic mean of 25.7."]}, "run_times": {"this_property": ["r²SCAN single point with band energies, 8 runs (24 atoms, 270 k-points, spin-polarised): from 58 s (bands at 48 k-points) to 3.7 min (bands at 320 k-points) on 16 vCPUs (AMD EPYC), summing to 15 min.", "BoltzTraP2, band interpolation and Boltzmann transport, 4 runs (24 atoms, 34 bands): from 5 s (48 irreducible k-points) to 7 s (675 irreducible k-points) on 4 vCPUs (AMD EPYC), summing to 23 s.", "Together these used 4.0 vCPU-hours."]}}